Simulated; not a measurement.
{"formula": "GaN", "crystal": "GaN", "space_group": "P6_3mc", "property": "how much a point defect lowers the lattice thermal conductivity", "of": {"defect": "Ti on Ga's site", "site": "2b (0.3333, 0.6667, 0)", "charge": 1, "unpaired_electrons": 0, "guest's_distance_from_that_site_in_r²SCAN_Å": 0.02, "masses_amu": {"Ti": 47.9, "Ga": 69.7}, "1e20_per_cm3_as_percent_of_the_atoms": 0.11}, "series": ["Defects on Ga's site in GaN, at a charge of +1, as scatterers of heat", "Ti on Ga's site in GaN, at each charge, as a scatterer of heat", "Ti on Ga's site in different crystals, at a charge of +1, as a scatterer of heat"], "method": {"programs": "VASP 6.6.1 for the forces, phono3py 4.13 for three-phonon scattering and the Boltzmann equation, FourPhonon 1.3 for four-phonon scattering, and our own scripts for the sum over the three lowest branches, isotope scattering (by Tamura's formula), relaxations, force constants and T-matrix", "steps": ["The defect's spin and starting structure were taken from a separate search of ours in VASP, among several structures. By that search's energies in r²SCAN, set against HSE06's band edges, this is its stable charge for Fermi levels from 0 to 2.93 eV above the valence-band top, in a gap of 3.21 eV.", "It was relaxed in r²SCAN in supercells of 72 and 192 sites, and from r²SCAN's structure in HSE06 and in PBEsol in 72, each at that method's own lattice constants, in a uniform background charge. Since one k-point can distort a defect in the small supercell, r²SCAN relaxed it there with 3 symmetric ones, and the force that one alone then leaves was taken out of the other two methods' relaxations. Its distances and stretching constants are given for the large supercell in r²SCAN, and for the small one in the other two.", "In each of those, force constants were calculated for the guest and its first neighbours, and for any far-moved or spin-bearing atoms and their neighbours, by moves of ±0.02 Å, with symmetry used for equivalent atoms. In r²SCAN's small supercell that was done for the nearest 18 atoms, out to about the second neighbours, and every method takes the outer ones' part from there. HSE06 and PBEsol take the change from the small supercell to the large one from r²SCAN. Further out, to about 9 Å, the change in the force constants comes from the defect's strain and the pure crystal's third-order constants.", "Each phonon's rate of scattering is the T-matrix's, which holds to all orders for one defect in an endless crystal (after Mingo and others, 2010). It's averaged over the defect's orientations, multiplied by the concentration, and added to the phonon's other rates. A rate that is given for a frequency is a weighted mean over the phonons within about 12% of it, each scaled to it as the fourth power (or within about 20% and as the square, for the pure crystal's). So near a sharp resonance it can be far from the rate at that very frequency. Mass and bonds interfere, so their separate parts don't add up to the whole. A resonance here is a frequency at which one scattering channel's phase shift rises through an odd multiple of π/2, where that channel scatters as strongly as it can. It may be sharp or very broad, and is counted only if the shift goes on by at least 0.1π before it falls back. The shifts are found with the crystal's spectrum smoothed over about 0.2% of its highest frequency, so a resonance that needs a sharper feature of that spectrum, such as a flat band's edge, isn't counted. In 200 tests on coarser grids of frequencies and wavevectors, 96% gave the same result within 3%. In the others the lowest resonance moved by up to 60%, or was found on only one grid.", "The pure crystal was relaxed in each method, at 0 K and with no thermal expansion. HSE06's was relaxed in r²SCAN with the hybrid's change in the forces and stress added, as found in a supercell of 72 atoms.", "Its harmonic force constants come from moving each atom by ±0.02 Å, in r²SCAN in a supercell of 192 atoms. HSE06's and PBEsol's are those, plus the method's own difference from r²SCAN in 72 atoms. Each supercell has one k-point, away from Γ, and a cutoff of 420 eV. The dipoles' long-range part has VASP's Born charges in PBEsol, and the electronic permittivity in r²SCAN from our DFT code. It's multiplied by 1.05 in HSE06 and 0.91 in PBEsol, as fitted to their distant force constants.", "Its third- and fourth-order constants were fitted to the forces in small, randomly shaken supercells, in r²SCAN and in PBEsol. HSE06 has no fit of its own. It takes r²SCAN's, with the third order multiplied by 0.99, the ratio of the two methods' cubic forces in one shaken supercell.", "The conductivity is the lattice's alone, with three-phonon, four-phonon and natural isotope scattering, and is a mean over directions unless one is named. Relaxation times were summed over a mesh of 10,935 wavevectors, except in the three lowest branches, which our own script summed over 6,000 distinct ones that crowd towards Γ. There the three- and four-phonon rates are interpolated, with the three-phonon ones near Γ calculated on meshes two and four times as fine. For longer waves than were calculated, both are taken to fall as the square of the frequency. What the full solution of the Boltzmann equation adds to the relaxation times' result was taken from a mesh of 2,025 wavevectors, and the tunnelling between branches was added."], "known_error": "This method missed our pass mark against measurements at 300 K. For 11 impurities that give few free carriers, r²SCAN's added thermal resistivity is typically off by a factor of 1.6, either way, where the mark was 1.5. The worst three are off by 2.5 to 3, and the conductivity itself typically by 22%. Of 21 pairs of their samples that differ clearly, 15 are in the right order. A twelfth impurity gave no result. It's much worse for dopants that give free carriers. For five in Si, 3C-SiC and GaN, the measured added resistivity is typically four times r²SCAN's, and can be far more, probably because the carriers' own scattering is left out. So these values aren't those of a crystal with that many free carriers. The change in the force constants is cut off beyond the nearest atoms, in every method alike. Against r²SCAN's own forces for a frozen sound wave, on ten dopants, that put the bonds' part of the scattering off by about 10% in the middle of the acoustic band, and by a typical factor of 1.5 (2.7 at worst) at the lowest frequencies tested, either way. Against published calculations of 12 defects, r²SCAN's added resistivity is within 40% for nine. For three shallow dopants it's about two to four times smaller than theirs, which we haven't explained."}, "results": {"r²SCAN": {"mean_conductivity_at_300_K_without_free_carriers_W_per_m_K": {"pure": 236, "1e17 per cm³": 236, "1e18 per cm³": 235, "1e19 per cm³": 226, "1e20 per cm³": 176, "1e21 per cm³": 85.7}, "defects_per_cm3_that_lower_it_by": {"a tenth": 2.5e+19, "half": 4.3e+20}, "with_1e20_defects_per_cm3": {"fall_at_300_K_percent": 26, "added_thermal_resistivity_at_300_K_m_K_per_kW": 1.5, "conductivity_at_300_K_with_part_of_the_scattering_W_per_m_K": {"the change of mass alone": 201, "the change of the bonds alone": 194}, "other_conductivities_W_per_m_K": {"across c, at 300 K": {"pure": 234, "with_defects": 175}, "along c, at 300 K": {"pure": 241, "with_defects": 177}, "at 200 K": {"pure": 388, "with_defects": 276}, "at 400 K": {"pure": 169, "with_defects": 130}, "at 600 K": {"pure": 106, "with_defects": 86.7}, "with boundaries that limit free paths to 20 nm, at 300 K": {"pure": 21.3, "with_defects": 18.9}, "with boundaries that limit free paths to 100 nm, at 300 K": {"pure": 61.5, "with_defects": 48.6}, "with boundaries that limit free paths to 1000 nm, at 300 K": {"pure": 147, "with_defects": 105}}, "below_which_half_of_the_heat_is_carried_by_relaxation_times_at_300_K": {"frequency_THz": {"pure": 3.5}, "free_path_nm": {"pure": 350}}, "mean_scattering_rates_of_phonons_at_300_K_per_ns": {"1 THz": {"by_the_defects": 0.028, "by_their_mass_alone": 0.0044, "by_their_bonds_alone": 0.023, "in_the_pure_crystal": 1.3}, "1.5 THz": {"by_the_defects": 0.14, "by_their_mass_alone": 0.022, "by_their_bonds_alone": 0.12, "in_the_pure_crystal": 2.2}, "2 THz": {"by_the_defects": 0.43, "by_their_mass_alone": 0.073, "by_their_bonds_alone": 0.35, "in_the_pure_crystal": 3.9}, "3 THz": {"by_the_defects": 1.9, "by_their_mass_alone": 0.4, "by_their_bonds_alone": 1.5, "in_the_pure_crystal": 12}, "4 THz": {"by_the_defects": 5.0, "by_their_mass_alone": 1.8, "by_their_bonds_alone": 4.1, "in_the_pure_crystal": 30}, "6 THz": {"by_the_defects": 26, "by_their_mass_alone": 14, "by_their_bonds_alone": 13, "in_the_pure_crystal": 27}}}, "lowest_resonance": "none up to 8 THz, below which over 90% of the pure crystal's heat is carried", "the_guest's_neighbours": [{"to": "4 N", "distance_Å": 1.93, "stretching_constant_eV_per_Å2": 12.3}], "Ga's_neighbours_in_the_pure_crystal": [{"to": "4 N", "distance_Å": 1.95, "stretching_constant_eV_per_Å2": 8.2}], "principal_stiffnesses_against_moving_that_atom_alone_eV_per_Å2": {"Ti": [25.2, 28.1, 28.1], "Ga in the pure crystal": [18.7, 19.2, 19.2]}}, "HSE06": {"mean_conductivity_at_300_K_without_free_carriers_W_per_m_K": {"pure": 234, "1e17 per cm³": 234, "1e18 per cm³": 233, "1e19 per cm³": 225, "1e20 per cm³": 179, "1e21 per cm³": 90.1}, "defects_per_cm3_that_lower_it_by": {"a tenth": 2.9e+19, "half": 5e+20}, "with_1e20_defects_per_cm3": {"fall_at_300_K_percent": 24, "added_thermal_resistivity_at_300_K_m_K_per_kW": 1.3, "conductivity_at_300_K_with_part_of_the_scattering_W_per_m_K": {"the change of mass alone": 202, "the change of the bonds alone": 196}, "other_conductivities_W_per_m_K": {"across c, at 300 K": {"pure": 235, "with_defects": 180}, "along c, at 300 K": {"pure": 234, "with_defects": 177}, "at 200 K": {"pure": 390, "with_defects": 284}, "at 400 K": {"pure": 167, "with_defects": 132}, "at 600 K": {"pure": 104, "with_defects": 86.9}, "with boundaries that limit free paths to 20 nm, at 300 K": {"pure": 21.5, "with_defects": 19.2}, "with boundaries that limit free paths to 100 nm, at 300 K": {"pure": 60.9, "with_defects": 48.8}, "with boundaries that limit free paths to 1000 nm, at 300 K": {"pure": 144, "with_defects": 105}}, "below_which_half_of_the_heat_is_carried_by_relaxation_times_at_300_K": {"frequency_THz": {"pure": 3.4}, "free_path_nm": {"pure": 370}}, "mean_scattering_rates_of_phonons_at_300_K_per_ns": {"1 THz": {"by_the_defects": 0.026, "by_their_mass_alone": 0.0042, "by_their_bonds_alone": 0.022, "in_the_pure_crystal": 1.2}, "1.5 THz": {"by_the_defects": 0.13, "by_their_mass_alone": 0.022, "by_their_bonds_alone": 0.11, "in_the_pure_crystal": 2.1}, "2 THz": {"by_the_defects": 0.4, "by_their_mass_alone": 0.069, "by_their_bonds_alone": 0.33, "in_the_pure_crystal": 3.9}, "3 THz": {"by_the_defects": 1.7, "by_their_mass_alone": 0.38, "by_their_bonds_alone": 1.4, "in_the_pure_crystal": 12}, "4 THz": {"by_the_defects": 4.3, "by_their_mass_alone": 1.6, "by_their_bonds_alone": 3.5, "in_the_pure_crystal": 30}, "6 THz": {"by_the_defects": 24, "by_their_mass_alone": 14, "by_their_bonds_alone": 12, "in_the_pure_crystal": 29}}}, "lowest_resonance": "none up to 8 THz, below which over 90% of the pure crystal's heat is carried", "the_guest's_neighbours": [{"to": "4 N", "distance_Å": 1.92, "stretching_constant_eV_per_Å2": 12.1}], "Ga's_neighbours_in_the_pure_crystal": [{"to": "3 N", "distance_Å": 1.94, "stretching_constant_eV_per_Å2": 8.1}, {"to": "1 N", "distance_Å": 1.95, "stretching_constant_eV_per_Å2": 7.6}], "principal_stiffnesses_against_moving_that_atom_alone_eV_per_Å2": {"Ti": [25.6, 28.7, 28.7], "Ga in the pure crystal": [18.4, 19.4, 19.4]}}, "PBEsol": {"mean_conductivity_at_300_K_without_free_carriers_W_per_m_K": {"pure": 221, "1e17 per cm³": 221, "1e18 per cm³": 220, "1e19 per cm³": 211, "1e20 per cm³": 165, "1e21 per cm³": 79.1}, "defects_per_cm3_that_lower_it_by": {"a tenth": 2.6e+19, "half": 4.3e+20}, "with_1e20_defects_per_cm3": {"fall_at_300_K_percent": 25, "added_thermal_resistivity_at_300_K_m_K_per_kW": 1.5, "conductivity_at_300_K_with_part_of_the_scattering_W_per_m_K": {"the change of mass alone": 189, "the change of the bonds alone": 181}, "other_conductivities_W_per_m_K": {"across c, at 300 K": {"pure": 220, "with_defects": 164}, "along c, at 300 K": {"pure": 223, "with_defects": 165}, "at 200 K": {"pure": 367, "with_defects": 259}, "at 400 K": {"pure": 157, "with_defects": 122}, "at 600 K": {"pure": 97.0, "with_defects": 80.4}, "with boundaries that limit free paths to 20 nm, at 300 K": {"pure": 20.6, "with_defects": 18.3}, "with boundaries that limit free paths to 100 nm, at 300 K": {"pure": 58.6, "with_defects": 46.4}, "with boundaries that limit free paths to 1000 nm, at 300 K": {"pure": 138, "with_defects": 98.6}}, "below_which_half_of_the_heat_is_carried_by_relaxation_times_at_300_K": {"frequency_THz": {"pure": 3.4}, "free_path_nm": {"pure": 350}}, "mean_scattering_rates_of_phonons_at_300_K_per_ns": {"1 THz": {"by_the_defects": 0.034, "by_their_mass_alone": 0.0047, "by_their_bonds_alone": 0.029, "in_the_pure_crystal": 1.3}, "1.5 THz": {"by_the_defects": 0.17, "by_their_mass_alone": 0.024, "by_their_bonds_alone": 0.14, "in_the_pure_crystal": 2.4}, "2 THz": {"by_the_defects": 0.53, "by_their_mass_alone": 0.078, "by_their_bonds_alone": 0.44, "in_the_pure_crystal": 4.1}, "3 THz": {"by_the_defects": 2.4, "by_their_mass_alone": 0.44, "by_their_bonds_alone": 1.9, "in_the_pure_crystal": 13}, "4 THz": {"by_the_defects": 6.7, "by_their_mass_alone": 2.1, "by_their_bonds_alone": 6.0, "in_the_pure_crystal": 33}, "6 THz": {"by_the_defects": 28, "by_their_mass_alone": 15, "by_their_bonds_alone": 13, "in_the_pure_crystal": 29}}}, "lowest_resonance": "none up to 7.8 THz, below which over 90% of the pure crystal's heat is carried", "the_guest's_neighbours": [{"to": "4 N", "distance_Å": 1.93, "stretching_constant_eV_per_Å2": 12.0}], "Ga's_neighbours_in_the_pure_crystal": [{"to": "4 N", "distance_Å": 1.95, "stretching_constant_eV_per_Å2": 7.9}], "principal_stiffnesses_against_moving_that_atom_alone_eV_per_Å2": {"Ti": [24.3, 27.1, 27.1], "Ga in the pure crystal": [17.7, 18.4, 18.4]}}}, "agreement": "At 300 K, 1e20 of these defects per cm³ lower the mean conductivity by 26% in r²SCAN, 24% in HSE06 and 25% in PBEsol. So the methods agree closely on the added resistivity, whose largest value is 1.17 times the smallest. Beside that of the Ga that it replaces, the guest's mean stiffness is 42% higher in r²SCAN, 45% higher in HSE06 and 44% higher in PBEsol. In every method the changes of mass and of the bonds scatter about equally. None of them has a resonance in the range that was searched.", "structure": {"host": {"cell_in_Å": {"r²SCAN": {"a": 3.189, "c": 5.193}, "HSE06": {"a": 3.184, "c": 5.18}, "PBEsol": {"a": 3.181, "c": 5.182}}, "sites_in_r²SCAN": [["Ga", "2b", 0.3333, 0.6667, 0.0], ["N", "2b", 0.3333, 0.6667, 0.3768]], "starting_structure": "a calculated one from the Materials Project"}, "the_guest's_place_in_r²SCAN_as_fractions_of_the_cell": [0.333, 0.666, 0.995], "nearby_atoms_in_r²SCAN_in_Å_from_the_guest_with_x_along_a_and_y_in_the_plane_of_a_and_b": [["Ti", 0.0, 0.0, 0.0], ["N", 1.59, -0.91, -0.61], ["N", 0.0, 1.83, -0.61], ["N", -1.59, -0.92, -0.61], ["N", 0.0, 0.0, 1.94], ["Ga", 1.61, -0.92, -2.61], ["N", 0.0, 0.0, -3.2], ["Ga", 0.0, 1.85, -2.61], ["Ga", -1.6, -0.93, -2.61], ["Ga", 1.62, -0.93, 2.63], ["Ga", -1.62, 2.78, 0.03], ["Ga", 0.0, 1.87, 2.63], ["Ga", 1.6, -2.79, 0.03], ["Ga", 3.22, 0.01, 0.03], ["Ga", 1.62, 2.78, 0.03], ["Ga", -3.22, 0.01, 0.03], ["Ga", -1.62, -0.93, 2.63], ["Ga", -1.6, -2.79, 0.03]]}, "notes": {"on all the methods": ["These values are for this defect alone, spread at random, with no clusters or precipitates. The higher concentrations may be far more than the crystal can dissolve.", "A charged defect comes with free carriers or with other defects that balance its charge, and their own scattering is left out, as is any heat that carriers conduct. For a shallow dopant, the free carriers can scatter more than the dopant does.", "The charge's pull on the ions is included only within the supercell. In 16 tests in r²SCAN, carrying it on to 11 Å by Coulomb's law typically raised the added resistivity by about 10% (from −4 to +21%), so it's probably a little low here, unless other charges screen that pull. The rates at the lowest frequencies typically rose by half, and at most nearly threefold, while some others fell. In 56 more tests it moved the lowest resonance by over 10% in about a tenth, and at most by a factor of two.", "Spin–orbit coupling is left out.", "In r²SCAN, the added resistivity at 1e20 per cm³ changes by 1.3% without the finest mesh of wavevectors, by relaxation times, and by 9.4% if the second neighbours' own force constants come from the strain alone.", "In the small supercell, one k-point leaves a force of up to 0.14 eV/Å in r²SCAN on the structure that was relaxed with several. So the defect feels its periodic images strongly there, and the other methods' differences from r²SCAN are less sure.", "The pure crystal's own force constants and scattering rates were calculated once beforehand, in 599 core-hours, which the runs below leave out.", "VASP prints its BRMIX warning once in a charged cell's first, rough run, since that starts from neutral atoms' density. That one is harmless."]}, "run_times": ["r²SCAN relaxation in VASP, 2 runs (72 to 192 atoms): 962 to 2,163 s each on 32 vCPUs (AMD EPYC, Intel Xeon).", "r²SCAN relaxation in VASP (72 atoms): 193 s on 16 vCPUs (AMD EPYC).", "r²SCAN force constants in VASP, 2 runs (72 atoms): 2,293 to 2,828 s each on 16 vCPUs (AMD EPYC).", "the change in the force constants, and the supercell's stability, 4 runs: 1 to 2 s each on 4 vCPUs (AMD EPYC).", "r²SCAN force constants in VASP, 3 runs (192 atoms): 2,125 to 5,429 s each on 32 vCPUs (AMD EPYC, Intel Xeon).", "the T-matrix, and the Boltzmann equation in phono3py, 3 runs: 193 to 200 s each on 16 vCPUs (AMD EPYC, Intel Xeon).", "the scattering's phase shifts, for any resonances, 3 runs: 75 to 84 s each on 16 vCPUs (AMD EPYC, Intel Xeon).", "HSE06 relaxation in VASP (72 atoms): 957 s on 32 vCPUs (AMD EPYC).", "HSE06 force constants in VASP, 3 runs (72 atoms): 1,353 to 2,182 s each on 32 vCPUs (AMD EPYC).", "PBEsol relaxation in VASP (72 atoms): 183 s on 16 vCPUs (AMD EPYC).", "PBEsol force constants in VASP (72 atoms): 987 s on 16 vCPUs (AMD EPYC)."]}